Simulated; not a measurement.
{"formula": "Mg30CoFeO32", "space_group": "P4/mmm", "property": "magnetic ground state among collinear orders", "method": {"name": "r²SCAN+U (U = 2.3 eV on Co and 2.5 eV on Fe)", "program": "dft", "known_error": "On oxides and halides with a U in our tests, it told rightly whether a magnet has a net moment or is an antiferromagnet in 158 of 184, missed measured ordered moments by 0.3 μB on average, and gave an order to 10 of 11 that really have none. Its competing phases and elements may have used any of our builds. Put on one zero, their energies agreed within 0.13 meV per atom in nine of ten, but about one magnetic run in fifty ended in another state."}, "notes": ["The moments are spins alone, and a site's is that within a sphere whose radius is about 0.4 of its atom's shortest bond.", "A label such as O6 counts that element's sites, in the structure's order.", "In our tests on oxides, the gap in r²SCAN with a U missed measured ones by 0.5 eV on average, and was about as often too wide as too narrow."], "caution": "Some of these results are doubtful; see the notes after them.", "values": {"magnetic_order": "ferrimagnetic", "kind_of_order_is_decided_in_this_method": false, "net_moment_μB_per_formula_unit": 1.0, "magnetisation_T": 0.02, "site_moments_μB": {"Co": -2.57, "Fe": 3.45, "O6": -0.04, "O7": 0.04}, "list_of_orders": [{"order": "spins opposed in all of the Co–Fe pairs at 4.21 Å and half of the Co–Co pairs at 8.42 Å", "energy_meV_per_magnetic_atom": -25}, {"order": "the ground state's order (spins opposed in all of the Co–Fe pairs at 4.21 Å and none of the Co–Co pairs at 8.42 Å)", "energy_meV_per_magnetic_atom": -25}, {"order": "spins opposed in all of the Co–Fe pairs at 4.21 Å and all of the Co–Co pairs at 8.42 Å", "energy_meV_per_magnetic_atom": -25}, {"order": "parallel spins", "energy_meV_per_magnetic_atom": 0}]}, "structure": {"cell": {"a": 8.42, "c": 8.429}, "sites": [["Mg", "1a", 0, 0, 0], ["Mg", "1b", 0, 0, 0.5], ["Mg", "2e", 0, 0.5, 0.5], ["Mg", "2f", 0, 0.5, 0], ["Mg", "4j", 0.2503, 0.2503, 0], ["Mg", "4k", 0.2494, 0.2494, 0.5], ["Mg", "8s", 0.2501, 0, 0.2498], ["Mg", "8t", 0.25, 0.5, 0.2493], ["Co", "1c", 0.5, 0.5, 0], ["Fe", "1d", 0.5, 0.5, 0.5], ["O", "2g", 0, 0, 0.2501], ["O", "2h", 0.5, 0.5, 0.2459], ["O", "4i", 0, 0.5, 0.2501], ["O", "4l", 0.2496, 0, 0], ["O", "4m", 0.2497, 0, 0.5], ["O", "4n", 0.2459, 0.5, 0], ["O", "4o", 0.2466, 0.5, 0.5], ["O", "8r", 0.2504, 0.2504, 0.2501]], "relaxed_in": "r²SCAN+U (U = 2.3 eV on Co and 2.5 eV on Fe)", "starting_structure": "a calculated one from the Materials Project"}, "ground_state": {"method": "r²SCAN+U", "program": "dft", "energy_above_hull_meV_per_atom": 6}, "notes_on_the_results": {"notes": ["By their coarse meshes of k-points, the list's energies can be several meV off.", "The lowest calculated mixture of competing phases rests on the fitted energy of Co, with which that metal's compounds are usually off by 0.1 eV for each of its atoms, and seldom by over 0.3. Alloys and other metal-rich compounds of Co are left out in r²SCAN+U, and one of them might lower the mixture.", "The magnetic order is undecided, since the lowest states are too close to rank with confidence. One of them has opposed spins and no net moment, and the values are for another. Spins are opposed in all of the Co–Fe pairs at 4.21 Å. The pairs that O bridges at over 140° are Co–O–Fe at 4.21 Å (180°), all opposed.", "This is the lowest state found from ten collinear starts. The list's distances and energies, per Co or Fe atom, are from rougher runs with fewer k-points, on the structure relaxed from parallel spins. With the two compared states relaxed and with the full k-points, this state lies 25 meV per Co or Fe atom below parallel spins. The list leaves out further states, from −12.4 up.", "The electrons with a U may settle in several states, and this is the lowest that a search found in this cell. The orbitals with a U have less symmetry than the starting structure, and the atoms were free to follow. A run that starts from free atoms' orbitals, with high parallel spins, ends instead in another insulating state. That lies 20 meV per atom above the lowest state that a search of the orbitals finds, with both on a starting guess that a learned potential had relaxed and DFT hadn't."]}}